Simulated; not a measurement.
{"formula": "Sc6Au5Zn", "space_group": "Cmmm", "property": "relaxed structure and formation energy", "method": {"name": "r²SCAN", "program": "our DFT code", "known_error": "On alloys and other crystals with few anions or none in our tests, it missed measured formation enthalpies by 0.05 eV per atom and volumes by 1.5% on average. Its competing phases and elements may have used any of our builds. Put on one zero, their energies agreed within 0.13 meV per atom in nine of ten, but about one magnetic run in fifty ended in another state."}, "notes": ["A learned potential took the relaxation's first steps, and DFT finished it. No distortion of lower symmetry was looked for, except any that an order of spins or orbitals brings, so the crystal may be unstable against one.", "The values with spin–orbit coupling rest on a further run, with no atom moved. All the others leave it out. In our tests on six compounds, our DFT code and VASP differed by 0.01 eV per atom on average in the coupling's effect on the formation energy.", "The hull is built from a list of measured and predicted phases of these elements, in the same method. Most of those were relaxed by a learned potential and then loosely by DFT, which in a few left the potential's cell as it was.", "In our tests the cohesive energies of 22 transition metals missed by 0.4 eV per atom on average, and a compound carries its elements' errors in proportion.", "The states at the Fermi level are averaged over about 0.1 eV.", "A label such as Sc1 counts that element's sites, in the structure's order.", "The formation energy is relative to hcp Sc (ferromagnetic in r²SCAN, unlike the real metal; the moments lower that metal by about 40 meV per Sc atom), fcc Au and hcp Zn.", "Our list of phases has no other structure of this formula, so none was compared."], "structure": {"cell": {"a": 4.745, "b": 14.465, "c": 6.738}, "sites": [["Sc", "4k", 0, 0, 0.2438], ["Sc", "8n", 0, 0.3328, 0.2545], ["Au", "2b", 0.5, 0, 0], ["Au", "4i", 0, 0.1738, 0], ["Au", "4j", 0, 0.1492, 0.5], ["Zn", "2c", 0.5, 0, 0.5]], "relaxed_in": "r²SCAN", "before_relaxation": {"source": "a calculated one from the Alexandria database", "space_group": "Cmmm", "cell": {"a": 4.799, "b": 14.517, "c": 6.762}, "sites": [["Sc", "4k", 0, 0, 0.245], ["Sc", "8n", 0, 0.3325, 0.2537], ["Au", "2b", 0.5, 0, 0], ["Au", "4i", 0, 0.1714, 0], ["Au", "4j", 0, 0.1528, 0.5], ["Zn", "2c", 0.5, 0, 0.5]]}}, "values": {"formation_energy_eV_per_atom": -0.791, "energy_above_hull_meV_per_atom": 0, "cohesive_energy_eV_per_atom": 4.35, "band_gap_eV": 0.0, "states_at_fermi_level_per_eV_per_atom": 0.58, "unenhanced_sommerfeld_coefficient_mJ_per_K2_per_mol_of_atoms": 1.38, "density_g_per_cm3": 9.48, "volume_Å3_per_atom": 19.27, "magnetic_order": "none", "formation_energy_with_spin_orbit_eV_per_atom": -0.823, "band_gap_with_spin_orbit_eV": 0.0, "states_at_fermi_level_with_spin_orbit_per_eV_per_atom": 0.56, "dimensions_of_bonding": 3, "is_polar": false, "nearest_neighbours_Å": {"Sc–Au": 2.76, "Sc–Zn": 2.93}, "neighbours": {"Sc1": "6 Au (2 at 2.76, 2 at 2.89 and 2 at 3.00 Å), 2 Zn at 2.93 Å and 6 Sc (1 at 3.29, 4 at 3.39 and 1 at 3.45 Å)", "Sc2": "7 Au at 2.87 to 3.13 Å, 1 Zn at 2.93 Å and 6 Sc at 3.31 to 3.43 Å", "Au1": "8 Sc (4 at 2.89 and 4 at 2.96 Å), 2 Zn at 3.37 Å and 4 Au at 3.46 Å", "Au2": "8 Sc (2 at 2.87, 4 at 2.93 and 2 at 3.00 Å) and 6 Au (2 at 3.24, 2 at 3.39 and 2 at 3.46 Å)", "Au3": "8 Sc (2 at 2.76, 4 at 2.90 and 2 at 3.13 Å), 2 Zn at 3.21 Å and 2 Au at 3.39 Å", "Zn": "8 Sc at 2.93 Å and 6 Au (4 at 3.21 and 2 at 3.37 Å)"}, "lowest_mixture_of_other_formulas": [{"formula": "ScAu", "space_group": "Cmcm", "share_of_atoms": 0.667, "formation_energy_eV_per_atom": -0.86, "structure_is_by_analogy": true}, {"formula": "Sc2AuZn", "space_group": "P4/mmm", "share_of_atoms": 0.333, "formation_energy_eV_per_atom": -0.651, "structure_is_from": "OQMD"}], "energy_above_that_mixture_meV_per_atom": 0}, "notes_on_the_results": {"notes": ["The ScAu in the mixture lies 5 meV per atom below a measured form, which is in space group Pm-3m (COD 1510291).", "The relaxed crystal is itself among the listed phases, one from Alexandria.", "No lower state came from starting with parallel or opposed spins."]}, "run_times": {"relaxation_and_ground_state": ["The learned potential PET-MAD, first guess at the structure, which DFT may not use (12 atoms): 14 s on 4 vCPUs (Intel Xeon).", "Our DFT code, r²SCAN single point, 12 runs: from 12 s (12 atoms, 160 k-points, light settings) to 77 s (12 atoms, 144 k-points, spin-polarised, light settings) on 4 vCPUs, summing to 7.0 min.", "Our DFT code, r²SCAN relaxation (12 atoms, 160 k-points, 5 steps): 48 s on 4 vCPUs (Intel Xeon Platinum 8375C).", "Our DFT code, r²SCAN single point with band energies (12 atoms, 192 k-points, bands at 190 k-points): 30 s on 4 vCPUs (Intel Xeon 6975P-C).", "Our DFT code, r²SCAN single point with density of states (12 atoms, 72 k-points, 576-point k-mesh for the density of states): 37 s on 4 vCPUs (Intel Xeon Platinum 8488C).", "Our DFT code, r²SCAN+SOC single point with density of states (12 atoms, 72 k-points, 576-point k-mesh for the density of states): 69 s on 4 vCPUs (Intel Xeon 6975P-C).", "Together these used 41 vCPU-minutes."]}}